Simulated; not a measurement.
{"formula": "Ba2Y2O5", "space_group": "C2/m", "property": "Seebeck coefficient against doping and temperature", "of": {"carriers": "holes"}, "method": {"name": "Boltzmann equation at a constant relaxation time, on HSE06's bands with spin–orbit coupling, as our own script fitted them to its levels and r²SCAN's", "program": "The DFT code and BoltzTraP2 26.3.1", "known_error": "In our only tests with gaps over 1 eV in r²SCAN, on three oxides and TiCoSb, whose gaps reach 2.2 eV, it fell short of all 14 measured coefficients, typically by a third."}, "notes": ["BoltzTraP2 interpolated the bands from 206 k-points that symmetry leaves distinct, and misses further points near the edges by about 1 meV.", "Each mass is that of one parabolic band with as many holes and the same conductivity or Seebeck coefficient.", "The values without an axis are for grains of all orientations side by side. In so low a symmetry the axes are the conductivity's principal ones, which are found anew at each doping and temperature.", "While one sign of carrier conducts, the coefficient depends on how the relaxation time changes with energy, and not on its length. The second set of values has scattering in proportion to the density of states, which in doped crystals missed measurements by more, nearly always falling short, and sometimes had the wrong sign.", "The highest power factor is sought among the dopings of 10¹⁷ to 10²¹ per cm³ that give the coefficient the carriers' own sign, and leave the Fermi level within 0.5 eV of the gap.", "Doping only moves the Fermi level in the static crystal's bands, which is crude at 10²¹ per cm³. Phonon drag and polarons are left out, and whether the crystal can be so doped or so heated isn't calculated.", "The remaining notes are on the crystal's structure and ground state.", "The gap in r²SCAN is typically 20 to 30% too narrow, by our tests."], "caution": "The crystal's structure or ground state is in some doubt; see the notes after the results.", "values": {"net_doping_per_cm3": [1e+18, 1e+19, 1e+20, 1e+21], "seebeck_coefficient_microvolt_per_K": {"300 K": [604, 407, 216, 71], "600 K": [697, 499, 303, 126], "900 K": [753, 555, 358, 170]}, "seebeck_coefficient_with_scattering_by_density_of_states_microvolt_per_K": {"300 K": [547, 350, 164, 28], "600 K": [635, 437, 242, 63], "900 K": [690, 492, 295, 105]}, "seebeck_coefficient_by_axis_microvolt_per_K": {"best conducting": {"300 K": [605, 408, 218, 72], "600 K": [696, 497, 301, 121], "900 K": [745, 546, 349, 158]}, "second": {"300 K": [607, 409, 218, 75], "600 K": [714, 517, 322, 158], "900 K": [793, 595, 399, 219]}, "third": {"300 K": [590, 392, 201, 49], "600 K": [688, 490, 295, 137], "900 K": [781, 583, 388, 219]}}, "conductivity_over_relaxation_time_1e18_per_ohm_m_s": {"300 K": [0.02, 0.2, 2.0, 17], "600 K": [0.016, 0.16, 1.6, 13], "900 K": [0.012, 0.12, 1.1, 9.5]}, "conductivity_over_relaxation_time_by_axis_1e18_per_ohm_m_s": {"best conducting": {"300 K": [0.049, 0.49, 4.8, 42], "600 K": [0.04, 0.4, 3.9, 32], "900 K": [0.028, 0.28, 2.7, 23]}, "second": {"300 K": [0.0061, 0.061, 0.6, 5.2], "600 K": [0.0053, 0.053, 0.52, 4.5], "900 K": [0.0043, 0.043, 0.42, 3.8]}, "third": {"300 K": [0.0049, 0.049, 0.47, 3.0], "600 K": [0.0035, 0.035, 0.34, 2.5], "900 K": [0.0026, 0.026, 0.25, 2.2]}}, "fermi_level_below_the_valence_band_top_eV": {"300 K": [-0.12, -0.06, 0.01, 0.13], "600 K": [-0.3, -0.18, -0.05, 0.1], "900 K": [-0.51, -0.33, -0.15, 0.05]}, "conductivity_mass_in_electron_masses": {"300 K": [1.4, 1.4, 1.4, 1.7], "600 K": [1.7, 1.7, 1.8, 2.2], "900 K": [2.4, 2.4, 2.5, 3.0]}, "seebeck_mass_in_electron_masses": {"300 K": [2.4, 2.4, 2.4, 2.4], "600 K": [2.4, 2.4, 2.4, 2.4], "900 K": [2.5, 2.5, 2.5, 2.5]}, "highest_power_factor_over_relaxation_time_1e10_W_per_m_K2_s": {"300 K": 11, "600 K": 23, "900 K": 28}, "doping_at_that_power_factor_per_cm3": {"300 K": 3e+20, "600 K": 6e+20, "900 K": 9e+20}, "seebeck_coefficient_at_that_power_factor_microvolt_per_K": {"300 K": 136, "600 K": 166, "900 K": 182}, "gap_of_these_bands_eV": 4.35}, "structure": {"cell": {"a": 12.346, "b": 4.299, "c": 7.082, "beta": 123.71}, "sites": [["Ba", "4i", 0.3702, 0, 0.0214], ["Y", "4i", 0.1125, 0, 0.4132], ["O", "2a", 0, 0, 0], ["O", "4i", 0.1133, 0, 0.7265], ["O", "4i", 0.3442, 0, 0.6188]], "relaxed_in": "r²SCAN", "starting_structure": "a calculated one from the Alexandria database"}, "ground_state": {"method": "r²SCAN", "program": "dft", "energy_above_hull_meV_per_atom": 56, "magnetic_order": "none"}, "notes_on_the_results": {"notes": ["The bands are r²SCAN's, corrected by a fit to HSE06's own levels at 56 k-points. Near the edges the fit misses a point that is left out of it by about 2 meV, on average.", "The bands have a gap of 4.35 eV, against a gap of 3.34 eV in r²SCAN with spin–orbit coupling.", "Within 0.3 eV of their top, the valence bands have maxima at the zone-boundary point k = (1, 0, 0) (one valley) and at a point near k = (0.01, 0.36, −0.5) (2 valleys, 0.23 eV lower). Here k is in the reciprocal axes of the conventional cell. Valleys with a barrier of under 15 meV between them count as one.", "The remaining notes are on the crystal's structure and ground state.", "Another structure of this formula, one built by analogy in space group Pbam, lies 5 meV per atom below the crystal."]}, "run_times": {"this_property": ["r²SCAN+SOC single point with band energies, 3 runs (9 atoms, 72 k-points): from 8 s (bands at 13 k-points) to 26 s (bands at 169 k-points) on 16 vCPUs (AMD EPYC), summing to 51 s.", "Gaussian-process model of a hybrid's correction to the bands, 3 runs: 1 to 2 s each on 4 vCPUs (Intel Xeon), summing to 4 s.", "HSE06+SOC single point with band energies, 2 runs (9 atoms, 36 k-points, light settings): 44 s (bands at 19 k-points) and 54 s (bands at 24 k-points) on 16 vCPUs (AMD EPYC).", "BoltzTraP2, band interpolation and Boltzmann transport (9 atoms, 9 bands, 206 irreducible k-points): 6 s on 4 vCPUs (Intel Xeon).", "BoltzTraP2, band interpolation and search for valleys (9 atoms, 9 bands, 206 irreducible k-points): 3 s on 4 vCPUs (Intel Xeon).", "Together these used 41 vCPU-minutes."]}}